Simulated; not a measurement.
{"formula": "Ca2Rh3Si", "space_group": "P6_3/mmc", "property": "optical response and colour of a metal", "method": {"name": "r²SCAN", "program": "dft", "known_error": "In our tests on 21 metals, its reflectance near 633 nm missed the measured one by 4 percentage points in the median, but by 19 to 28 in copper, TiN and AuAl₂, and in an earlier test by 38 in VN."}, "notes": ["The spectrum is that of independent particles, without local fields or spin–orbit coupling. The free electrons' damping isn't calculated, but taken as 0.1 eV. The transitions between bands are smeared by 0.1 eV, and their lifetimes, which would smooth peaks and dips, are left out.", "A reflectance is a flat surface's at normal incidence, and the colour is that of its mirror reflection in daylight. They and ε are means over polarisations. The film is free-standing and has that mean ε, and the sunlight is AM1.5G. The sphere is far smaller than the wavelength, and a value for a range is a mean over photon energy.", "The lowest plasmon is taken as the first energy at which ε₁ rises through zero with an ε₂ under 2, or under 5 if that zero is sharp. The strongest peak of energy loss can lie far higher. Over 8 eV ε₁ often grazes zero, so the plasmon can be many eV wide, and another zero could have counted. Its energy hasn't been tested against measurement."], "structure": {"cell": {"a": 5.533, "c": 7.737}, "sites": [["Ca", "4f", "1/3", "2/3", 0.0654], ["Rh", "6h", 0.8336, 0.6672, 0.25], ["Si", "2a", 0, 0, 0]], "relaxed_in": "r²SCAN", "starting_structure": "a calculated one from the Alexandria database"}, "values": {"unscreened_plasma_energy_of_free_electrons_eV": 3.81, "least_unscreened_plasma_energy_over_polarisations_eV": 3.08, "polarisation_of_plasmon_and_onset": "along c", "lowest_plasmon_eV": 11.57, "interband_onset_eV": null, "reflectance_percent": {"450 nm": 52, "550 nm": 58, "633 nm": 57, "650 nm": 57}, "permittivity_at_633_nm": {"ε1": -2.9, "ε2": 19}, "interband_ε2": {"0.5 eV": 55, "0.75 eV": 57, "1 eV": 41, "1.25 eV": 33, "1.5 eV": 27, "2 eV": 19, "3 eV": 11, "5 eV": 4.8}, "plasmonic_quality_−ε1/ε2_at_633_nm": 0.15, "colour_CIELAB": {"L*": 80, "a*": -3, "b*": 4, "C*": 5}, "sunlight_absorbed_by_an_opaque_piece_percent": 39, "daylight_through_a_10_nm_film_percent": 23, "width_of_hyperbolic_range_eV": 0.0, "absorption_of_a_small_sphere_in_water_um2_per_um3": {"400 to 700 nm": 18, "700 to 1350 nm": 4.9}, "mean_interband_ε2_from_800_to_2500_nm": 43}, "ground_state": {"method": "r²SCAN", "program": "dft", "energy_above_hull_meV_per_atom": 68, "magnetic_order": "none"}, "notes_on_the_results": {"notes": ["The free electrons' plasma energy is 3.81 eV (3.1 across c and 5.0 along c). The plasmon is given for light polarised along c, where the crystal conducts best. That polarisation's ε₁ first rises through zero at 1.27 eV, but with an ε₂ of 25 that is too damped to count as a plasmon. The lowest zero that is sharp, or has little loss, is the plasmon at 11.57 eV.", "For light polarised along c, the ε₂ of the transitions between bands is already over 1 at 0.3 eV, the lowest energy that is looked at, so no onset is given. A clear window, in which it stays under 1 just above the plasmon, is looked for only where the plasmon lies under 5 eV.", "At 633 nm, by axis, ε is −5.1 + 17i across c and 1.6 + 23i along c. Depending on the polarisation, it reflects 58% across c and 55% along c, a contrast of 3 points.", "The absorption of a small sphere of it in water has no strong, clear peak between 0.5 and 5 eV, but rises to 100 μm² per μm³ by 5 eV. The sphere's plasmon needs ε₁ near −3.5 and a small ε₂.", "From 6.33 eV to 8 eV, the highest that is looked at, ε₁ is negative for one polarisation and positive for another, and that is the widest of several such stretches. But to count as hyperbolic it has to be larger in size than ε₂ in both, and no such range is 0.05 eV wide. Within that stretch it comes nearest at 7.99 eV, where ε is 1.3 + 3.3i across c and −0.96 + 3.5i along c.", "The remaining notes are on the crystal's structure and ground state.", "The crystal lies 68 meV per atom above another structure of this formula, one from OQMD in space group R-3m."]}, "run_times": {"this_property": ["r²SCAN single point with independent-particle optics (12 atoms, 384 k-points, 187 bands, k·p interpolation between the k-points): 3.6 min on 4 vCPUs (Intel Xeon)."]}}